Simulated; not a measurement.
{"formula": "TlSmP2Se6", "space_group": "P2_1", "property": "band gap", "method": {"name": "HSE06, without phonons or spin–orbit coupling, but for the values that name the coupling", "program": "our DFT code", "known_error": "In our tests on six semiconductors with 4f electrons in the core, HSE06's gap was narrower than the measured one, mostly an edge of absorption, by 0.35 eV on average and by up to 0.6."}, "notes": ["HSE06's band edges were sought on its k-mesh, at points where the ground state's bands lie at or near their edges, and where its own levels pointed to a narrower gap. So a place that symmetry doesn't fix is usually taken from those bands, and is only rough.", "Real 4f levels can lie within the gap, and absorb light below it.", "Coordinates of k are in the reciprocal axes of the conventional cell.", "The remaining notes are on the crystal's structure and ground state.", "Sm is calculated as trivalent, with its 4f electrons held in the core, so their moment and levels are left out. Its PAW file is pslibrary's, regenerated with an added f projector that was set by agreement with VASP.", "Sm's empty 4f level may really lie below the conduction band, and narrow the gap.", "The ground state's values with spin–orbit coupling are our DFT code's without it, plus the changes that VASP finds in r²SCAN, since our DFT code can't add it with our PAW files that hold 4f electrons in the core."], "structure": {"cell": {"a": 6.797, "b": 7.61, "c": 10.147, "beta": 90.78}, "sites": [["Tl", "2a", 0.1865, 0, 0.4923], ["Sm", "2a", 0.2876, 0.7809, 0.9979], ["P", "2a", 0.1874, 0.2876, 0.8211], ["P", "2a", 0.3104, 0.5066, 0.6991], ["Se", "2a", 0.0889, 0.6926, 0.2617], ["Se", "2a", 0.0969, 0.7151, 0.7275], ["Se", "2a", 0.1347, 0.4085, 0.0168], ["Se", "2a", 0.3487, 0.411, 0.5035], ["Se", "2a", 0.4242, 0.0887, 0.8231], ["Se", "2a", 0.4275, 0.0887, 0.1805]], "relaxed_in": "r²SCAN+rVV10", "starting_structure": "a calculated one from the Materials Project"}, "values": {"band_gap_eV": 2.09, "gap_type": "indirect", "valence_top_at": "zone-boundary point k = (0.5, 0, −0.5)", "conduction_bottom_at": "Γ", "least_direct_gap_eV": 2.35, "least_direct_gap_at": "near k = (0.49, 0, 0.37)", "band_gap_with_spin_orbit_eV": 2.06, "least_direct_gap_with_spin_orbit_eV": 2.33}, "ground_state": {"method": "r²SCAN+rVV10", "program": "our DFT code", "energy_above_hull_meV_per_atom": 0, "band_gap_eV": 1.68, "band_gap_with_spin_orbit_eV": 1.66, "magnetic_order_without_4f_moments": "none"}, "notes_on_the_results": {"notes": ["The gap with spin–orbit coupling is HSE06's, less the 0.03 eV that the coupling takes from the gap in VASP's r²SCAN on this structure. That is only an estimate. The least direct gap with it is estimated in the same way. The coupling can't be added in our DFT code, since our PAW files with 4f electrons in the core are only scalar-relativistic."]}, "run_times": {"this_property": ["Our DFT code, HSE06 single point with band energies (20 atoms, 24 k-points, bands at 5 k-points): 5.2 min on 32 vCPUs (AMD EPYC)."]}}